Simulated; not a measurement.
{"material": "amorphous Ge₂₉Si₂₄Sb₁₆Te₃₁", "nominal_atomic_percent": {"Ge": 29.0, "Sb": 16.0, "Si": 24.0, "Te": 31.0}, "how_its_cells_were_made": "A learned potential (a NEP) cooled 6 melts of about 100 atoms (starting temperature 1200 K) at 0.7 K/ps, under 0.3 GPa, and another, PET-MAD, annealed them. VASP, in r²SCAN+rVV10 without spin, then relaxed each glass's atoms and volume at 0 K. The melts were cooled under a load, which was chosen to bring six trial glasses near their measured densities. So fast a quench leaves more disorder than a real glass has, and the composition may really crystallise or unmix.", "cell": "Number 3 of 6. One cell's values scatter about the glass's.", "atoms_in_the_cell": {"Ge": 29, "Sb": 16, "Si": 24, "Te": 31}, "structure": {"method": "A learned potential's quench, last relaxed in r²SCAN+rVV10 by our DFT code.", "cubic_cell_side_angstrom": 14.336, "positions_angstrom": {"Ge": [[9.81, 13.0, 9.36], [12.17, 14.26, 0.05], [1.74, 9.33, 10.52], [11.53, 9.38, 5.73], [0.88, 2.36, 0.69], [1.65, 8.19, 13.76], [0.31, 7.09, 1.09], [0.06, 1.03, 2.58], [12.02, 0.32, 2.54], [13.15, 3.7, 9.33], [0.13, 13.4, 13.92], [3.97, 5.82, 9.82], [0.92, 0.5, 9.59], [0.47, 3.71, 11.27], [12.66, 12.59, 11.13], [13.65, 3.47, 13.47], [8.56, 14.26, 3.77], [9.97, 2.71, 11.24], [6.0, 13.46, 8.13], [5.08, 10.89, 12.25], [1.93, 12.68, 10.29], [11.74, 1.93, 13.06], [8.5, 0.65, 6.1], [12.91, 0.74, 11.0], [7.54, 10.37, 12.0], [2.09, 10.29, 0.86], [7.15, 6.79, 12.17], [13.06, 5.35, 0.5], [5.14, 9.39, 8.6]], "Sb": [[13.52, 0.14, 7.56], [0.33, 5.06, 4.61], [2.97, 9.63, 3.55], [10.96, 1.07, 9.25], [12.38, 4.47, 2.96], [12.16, 10.73, 1.7], [4.02, 7.11, 7.43], [10.33, 2.57, 6.36], [12.59, 8.94, 9.47], [12.1, 11.81, 8.61], [0.46, 11.34, 12.13], [9.1, 7.09, 10.21], [0.23, 7.44, 11.62], [12.07, 12.39, 4.07], [9.23, 10.17, 2.12], [4.6, 11.48, 6.96]], "Si": [[4.39, 10.3, 0.18], [1.93, 1.85, 11.32], [5.41, 14.3, 10.32], [2.26, 11.69, 8.06], [1.62, 5.61, 10.39], [1.71, 0.81, 13.42], [1.7, 5.77, 2.51], [4.96, 8.0, 0.67], [4.02, 12.9, 11.53], [2.54, 3.85, 1.5], [6.44, 3.64, 7.81], [4.03, 1.89, 10.17], [8.65, 12.55, 11.42], [4.14, 9.28, 10.79], [11.43, 6.87, 2.59], [4.81, 7.21, 11.54], [8.32, 13.08, 7.53], [9.93, 1.6, 2.73], [5.32, 3.84, 9.89], [3.62, 6.85, 13.5], [9.49, 12.05, 3.96], [5.5, 11.54, 1.82], [13.16, 8.42, 2.48], [6.66, 0.17, 2.37]], "Te": [[7.65, 9.67, 9.32], [5.93, 9.76, 3.55], [7.44, 12.72, 0.68], [9.68, 7.99, 4.07], [11.36, 5.02, 10.99], [8.87, 3.94, 8.36], [0.34, 5.66, 8.23], [5.87, 5.4, 6.13], [4.05, 2.82, 3.24], [10.74, 6.52, 0.18], [10.75, 12.3, 13.05], [0.94, 2.2, 4.76], [9.33, 2.17, 0.36], [3.98, 14.15, 13.76], [3.92, 7.01, 3.0], [4.5, 13.51, 3.16], [6.34, 2.52, 1.52], [1.37, 9.3, 7.92], [9.04, 3.63, 4.06], [5.92, 1.39, 6.52], [3.79, 4.33, 13.69], [7.46, 0.49, 11.71], [10.64, 8.99, 11.54], [1.13, 12.9, 6.15], [7.27, 7.03, 0.49], [8.6, 11.01, 6.12], [7.09, 4.08, 11.76], [11.09, 7.46, 7.59], [0.9, 12.81, 2.06], [2.89, 1.66, 7.94], [14.04, 8.44, 4.81]]}}, "density": {"method": "The volume that VASP's r²SCAN+rVV10 gave after the learned potential's quench.", "known_error": "It was about 4% under the measured density in 32 chalcogenide glasses and films.", "g_per_cm3": 4.89}, "thermal_conductivity": {"method": "Calculated by the harmonic theory of Allen and Feldman, in r²SCAN+rVV10 without spin, by our plane-wave PAW DFT code. That relaxed the cell's atoms again at its volume, to 0.003 eV/Å, and found its force constants by perturbation theory, at 300 eV and Γ. They were interpolated to 4×4×4 wavevectors. The long-ranged forces of the Born charges are left out in this cell, where the filled and empty levels at that k-point, which may be a defect's, lie within 0.5 eV, and the levels there are smeared by 0.05 eV. A mode's diffusivity sums its couplings to the others by the heat flux, and we gave that sum's delta function a Gaussian's standard deviation of 0.42 meV, which is four spacings of the lower half of the modes. The modes have Bose–Einstein statistics, and the structure is frozen at every temperature. Anharmonicity, the long free paths of sound waves, any electrons' heat and a film's interfaces are left out.", "known_error": "It usually reads low, and it failed its check on changes. For about 35 chalcogenide glasses and films at room temperature, it gave a median of about 0.75 of the measured value, and 0.6 to 1.15 for eight in ten. Most bulk selenides read about 0.7, as did Ge₂Sb₂Te₅, the best-measured film, while one laboratory's films and two Te-rich glasses mostly read high. It followed the changes among bulk Ge–Ga–Se glasses, but among like tellurides it did worse than assuming none. Other temperatures are unchecked, and many such glasses soften or crystallise below 600 K.", "at_300_k_w_per_m_k": 0.16, "along_x_y_and_z_at_300_k_w_per_m_k": [0.181, 0.171, 0.128], "by_temperature_w_per_m_k": {"100 K": 0.144, "150 K": 0.153, "200 K": 0.157, "250 K": 0.159, "300 K": 0.16, "400 K": 0.161, "500 K": 0.162, "600 K": 0.162}}, "run_times": ["r²SCAN+rVV10 relaxation, perturbation theory and Allen–Feldman sums in our DFT code (100 atoms): 812 s on 16 vCPUs (AMD EPYC)."]}